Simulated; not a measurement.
{"material": "amorphous La₀.₆Si₀.₄O₁.₀₃N₀.₄₄ on GaN", "family": "amorphous insulators on GaN and silicon carbide", "design": {"channel": "GaN", "host": "La", "guest": "Si", "share": 0.4, "nitrogen": 0.3}, "what": "one cell of amorphous La₀.₆Si₀.₄O₁.₀₃N₀.₄₄", "formula": "La24N18O41Si16", "method": "Quenched from the melt with the learned potential PET-MAD, which also gave the vibrations, and relaxed with its cell in r²SCAN (our DFT code). The gap with vibrations is from one snapshot, so its difference from the gap at rest is noisy. A gap is at Γ. It passes over one filled level for every 20 anions, and up to as many empty ones that are spread over fewer than ten atoms. The optical permittivity is from r²SCAN in VASP.", "check_against_measurements": {"summary": "Barriers for holes were compared with 18 photoemission values from three groups, mostly of simple oxides on GaN. A change of insulator within one group's values was 0.63 eV off, against 1.03 eV for predicting no change, but among the metal oxides alone it was hardly better than predicting no change. Barriers for electrons failed the same check (1.6 eV off, no better than no change), and oxynitrides, the interface's own dipole and the other properties are unchecked.", "properties": {"barrier for holes": {"bar": "missed, with an error in a change of 0.63 eV, where 0.5 was allowed and predicting no change gives 1.03", "least_change_taken_as_resolved": "0.65 eV"}}, "failed": {"barrier for electrons": "an error in a change of 1.63 eV, against a bar of 0.50 and 1.60 for predicting no change"}}, "known_limit": "Against 12 measured cases on GaN and SiC, ten of this method's conduction edges were within about 0.8 eV, as often high as low. MgO's was about 3 eV too low, and that of an oxide of Al and Ti 1.5 eV too high. So a change in the barrier for electrons between insulators was no better than predicting none.", "caveats": ["By our own rule, a cell is partly crystallised if its cations' strongest Bragg peak is over half a perfect crystal's. Glassy ones have 0.15 to 0.4 of it, and some lie between.", "The hybrid's gaps of these glasses can miss those of real films by about 2 eV either way. Silica's is 9.9 eV against a measured 8.9 (Afanas'ev and Stesmans, 2000), and MgO's barriers on GaN are 2.3 eV for holes and 0.1 for electrons, against a measured 1.2 and 2.8 (Supardan and colleagues, 2019)."], "quench_ps": 14.1, "partly_crystallised": false, "density_g_cm3": 5.09, "optical_permittivity_zz": 4.02, "gap_ev": {"r2scan": 3.32, "hse06": 4.18, "dielectric_dependent_pbe0": 4.903, "dielectric_dependent_pbe0_with_vibrations": 4.842}, "cations": {"La": {"anions_around": 6.875, "median_bond_angstrom": 2.536}, "Si": {"anions_around": 3.938, "median_bond_angstrom": 1.682}}, "largest_force_left_ev_angstrom": 0.009, "structure_from_learned_potential": {"lattice_angstrom": [[11.512, 0.0, 0.0], [0.0, 11.512, 0.0], [0.0, 0.0, 11.512]], "sites_fractional": [["La", 0.7598, 0.0334, 0.421], ["O", 0.0252, 0.3473, 0.4499], ["N", 0.7769, 0.1288, 0.796], ["Si", 0.9059, 0.1239, 0.7208], ["La", 0.1208, 0.8815, 0.6954], ["La", 0.4635, 0.1015, 0.4147], ["Si", 0.2828, 0.0244, 0.2411], ["La", 0.7108, 0.3675, 0.4691], ["O", 0.7589, 0.8521, 0.0644], ["N", 0.0107, 0.2072, 0.7875], ["N", 0.2012, 0.9238, 0.8819], ["La", 0.6574, 0.5599, 0.7202], ["N", 0.4122, 0.4906, 0.5784], ["Si", 0.4639, 0.4776, 0.1986], ["N", 0.4326, 0.6896, 0.4274], ["Si", 0.7689, 0.2219, 0.9118], ["La", 0.6222, 0.7219, 0.3487], ["N", 0.999, 0.4152, 0.9049], ["La", 0.1594, 0.4664, 0.0513], ["Si", 0.9747, 0.3383, 0.3174], ["O", 0.5932, 0.9305, 0.403], ["O", 0.2519, 0.7633, 0.6011], ["Si", 0.9469, 0.8399, 0.3822], ["O", 0.6468, 0.1906, 0.3731], ["Si", 0.8316, 0.9439, 0.1452], ["La", 0.3754, 0.6549, 0.9996], ["O", 0.1321, 0.2446, 0.9838], ["O", 0.0274, 0.6011, 0.69], ["Si", 0.4527, 0.3566, 0.6265], ["La", 0.0594, 0.1388, 0.1468], ["La", 0.0945, 0.8268, 0.0306], ["O", 0.9501, 0.9901, 0.7288], ["Si", 0.5451, 0.8204, 0.8638], ["O", 0.0282, 0.7314, 0.3481], ["La", 0.2394, 0.3726, 0.4367], ["La", 0.4461, 0.8316, 0.5836], ["O", 0.8332, 0.7764, 0.4595], ["La", 0.2323, 0.194, 0.7665], ["O", 0.4489, 0.7633, 0.7779], ["N", 0.3613, 0.4544, 0.0944], ["La", 0.4848, 0.3499, 0.9624], ["N", 0.8692, 0.4435, 0.3125], ["O", 0.5671, 0.3812, 0.177], ["N", 0.3809, 0.1031, 0.9267], ["O", 0.8561, 0.7443, 0.6821], ["Si", 0.2791, 0.0096, 0.9688], ["La", 0.2474, 0.7158, 0.3409], ["O", 0.0774, 0.3577, 0.2235], ["O", 0.8236, 0.4852, 0.5919], ["N", 0.5116, 0.8102, 0.0061], ["O", 0.9433, 0.9719, 0.0589], ["O", 0.5541, 0.5338, 0.9063], ["Si", 0.8603, 0.459, 0.9263], ["O", 0.6473, 0.7296, 0.583], ["O", 0.1778, 0.3638, 0.6424], ["La", 0.7301, 0.2536, 0.1678], ["La", 0.2459, 0.5743, 0.6845], ["O", 0.0081, 0.9197, 0.4807], ["O", 0.4021, 0.2655, 0.5296], ["O", 0.1884, 0.0639, 0.6252], ["O", 0.9176, 0.2089, 0.3006], ["N", 0.8862, 0.9182, 0.2787], ["O", 0.4088, 0.3144, 0.7569], ["O", 0.5179, 0.6099, 0.1774], ["O", 0.4031, 0.4729, 0.3337], ["O", 0.2418, 0.5575, 0.8834], ["La", 0.9787, 0.3811, 0.6793], ["O", 0.2915, 0.9128, 0.3305], ["La", 0.0774, 0.1076, 0.473], ["La", 0.9674, 0.5822, 0.4731], ["O", 0.2017, 0.6768, 0.1223], ["La", 0.5464, 0.0092, 0.063], ["N", 0.2227, 0.9916, 0.1063], ["La", 0.6775, 0.6591, 0.0275], ["O", 0.895, 0.1741, 0.5873], ["N", 0.8355, 0.5822, 0.8494], ["O", 0.4731, 0.0332, 0.6051], ["Si", 0.4688, 0.5483, 0.4506], ["O", 0.9934, 0.7646, 0.8548], ["O", 0.1653, 0.5556, 0.4599], ["Si", 0.9322, 0.6633, 0.7766], ["O", 0.7817, 0.6466, 0.2245], ["N", 0.8178, 0.4728, 0.0686], ["O", 0.7728, 0.3621, 0.8587], ["N", 0.6121, 0.5292, 0.4324], ["Si", 0.7664, 0.8022, 0.5879], ["N", 0.2032, 0.131, 0.3099], ["N", 0.8883, 0.2187, 0.0045], ["La", 0.5597, 0.1269, 0.7498], ["O", 0.7478, 0.9364, 0.6129], ["N", 0.6399, 0.2038, 0.9821], ["La", 0.8077, 0.9152, 0.8516], ["O", 0.6689, 0.7512, 0.8381], ["O", 0.4199, 0.0626, 0.216], ["Si", 0.8299, 0.5215, 0.1999], ["O", 0.5919, 0.9552, 0.845], ["O", 0.7367, 0.0483, 0.1715], ["Si", 0.0035, 0.2673, 0.923], ["O", 0.5941, 0.3439, 0.6419]]}, "structure_after_r2scan": {"lattice_angstrom": [[11.214, -0.316, 0.008], [-0.316, 12.46, -0.15], [0.008, -0.15, 10.962]], "sites_fractional": [["La", 0.7164, 0.0438, 0.4633], ["O", 0.0106, 0.3321, 0.4451], ["N", 0.7631, 0.1243, 0.7763], ["Si", 0.9035, 0.1369, 0.7099], ["La", 0.1589, 0.9313, 0.6767], ["La", 0.4081, 0.1356, 0.4265], ["Si", 0.2887, 0.0162, 0.2054], ["La", 0.688, 0.3767, 0.4709], ["O", 0.7471, 0.819, 0.1748], ["N", 0.9893, 0.245, 0.7637], ["N", 0.2063, 0.835, 0.8738], ["La", 0.6328, 0.5867, 0.7063], ["N", 0.3955, 0.5054, 0.6022], ["Si", 0.4797, 0.4914, 0.2137], ["N", 0.4392, 0.6909, 0.4492], ["Si", 0.7552, 0.219, 0.8929], ["La", 0.6529, 0.7024, 0.3631], ["N", 0.9799, 0.4196, 0.9276], ["La", 0.1725, 0.4615, 0.0491], ["Si", 0.9662, 0.3306, 0.3022], ["O", 0.5976, 0.8896, 0.3944], ["O", 0.2795, 0.8118, 0.5844], ["Si", 0.9719, 0.8485, 0.3837], ["O", 0.6255, 0.1926, 0.3773], ["Si", 0.8265, 0.9329, 0.1885], ["La", 0.3929, 0.65, 0.0125], ["O", 0.121, 0.2569, 0.9714], ["O", 0.0463, 0.6164, 0.7451], ["Si", 0.4393, 0.381, 0.6453], ["La", 0.0571, 0.1123, 0.1014], ["La", 0.0974, 0.7918, 0.0639], ["O", 0.9782, 0.0296, 0.7507], ["Si", 0.5561, 0.8128, 0.8631], ["O", 0.0298, 0.7582, 0.2947], ["La", 0.2203, 0.4074, 0.4473], ["La", 0.4881, 0.8491, 0.5842], ["O", 0.8752, 0.7678, 0.4654], ["La", 0.2085, 0.2214, 0.7467], ["O", 0.4703, 0.7355, 0.7699], ["N", 0.393, 0.4476, 0.0973], ["La", 0.5308, 0.3859, 0.9448], ["N", 0.8299, 0.3822, 0.2806], ["O", 0.607, 0.4219, 0.2324], ["N", 0.3109, 0.0472, 0.8246], ["O", 0.8915, 0.7588, 0.7096], ["Si", 0.2658, 0.9541, 0.9237], ["La", 0.2485, 0.7407, 0.3782], ["O", 0.0722, 0.4104, 0.2429], ["O", 0.8526, 0.499, 0.535], ["N", 0.5205, 0.8109, 0.0106], ["O", 0.9137, 0.9505, 0.0679], ["O", 0.5613, 0.5662, 0.9093], ["Si", 0.834, 0.4507, 0.9172], ["O", 0.6802, 0.7391, 0.5853], ["O", 0.172, 0.384, 0.6442], ["La", 0.7153, 0.2105, 0.168], ["La", 0.2564, 0.6342, 0.705], ["O", 0.0714, 0.9008, 0.477], ["O", 0.3994, 0.2981, 0.5308], ["O", 0.2106, 0.1063, 0.5738], ["O", 0.9527, 0.2038, 0.2586], ["N", 0.9039, 0.951, 0.3214], ["O", 0.3946, 0.3223, 0.7729], ["O", 0.5345, 0.6155, 0.1905], ["O", 0.406, 0.487, 0.3469], ["O", 0.2632, 0.553, 0.8852], ["La", 0.9794, 0.4271, 0.677], ["O", 0.315, 0.8983, 0.2688], ["La", 0.0539, 0.1012, 0.4313], ["La", 0.9569, 0.5708, 0.3806], ["O", 0.205, 0.6526, 0.1317], ["La", 0.5357, 0.9137, 0.1894], ["N", 0.223, 0.9832, 0.0673], ["La", 0.7186, 0.6654, 0.0263], ["O", 0.8855, 0.1399, 0.5621], ["N", 0.8214, 0.5617, 0.8273], ["O", 0.5163, 0.0496, 0.5715], ["Si", 0.4627, 0.56, 0.4731], ["O", 0.9374, 0.7295, 0.9382], ["O", 0.1488, 0.5799, 0.4669], ["Si", 0.9285, 0.6624, 0.8077], ["O", 0.7865, 0.5892, 0.2389], ["N", 0.7478, 0.4598, 0.0435], ["O", 0.7666, 0.3466, 0.8367], ["N", 0.6097, 0.5397, 0.4708], ["Si", 0.8101, 0.7987, 0.5979], ["N", 0.2017, 0.1024, 0.2811], ["N", 0.8755, 0.2103, 0.9923], ["La", 0.5198, 0.1055, 0.7857], ["O", 0.7914, 0.9234, 0.6193], ["N", 0.6207, 0.207, 0.9655], ["La", 0.8134, 0.9394, 0.8484], ["O", 0.6933, 0.7704, 0.8488], ["O", 0.4282, 0.0704, 0.2064], ["Si", 0.7502, 0.4648, 0.1952], ["O", 0.5756, 0.9313, 0.8009], ["O", 0.7253, 0.0255, 0.1942], ["Si", 0.9866, 0.2829, 0.9167], ["O", 0.5839, 0.3885, 0.6683]]}, "run_times": ["r²SCAN and HSE06 on the channel's crystal in our DFT code (4 atoms): 11 s on 16 vCPUs (Intel Xeon).", "melt, quench and vibrations of the glass with PET-MAD, 6 runs (99 atoms): 1,996 to 2,167 s each on 4 vCPUs (AMD EPYC).", "r²SCAN relaxation of the glass in our DFT code, 6 runs (99 atoms): 148 to 774 s each on 16 vCPUs (AMD EPYC, Intel Xeon).", "levels of the glass in our DFT code, once with HSE06 and twice with dielectric-dependent PBE0, 6 runs (99 atoms): 191 to 621 s each on 16 vCPUs (AMD EPYC, Intel Xeon).", "melt and quench of the insulator on the channel with PET-MAD, 10 runs (287 atoms): 774 to 1,277 s each on 16 vCPUs (Intel Xeon).", "r²SCAN relaxation of the stack in our DFT code, 10 runs (377 atoms): 603 to 2,594 s each on 16 vCPUs (AMD EPYC, Intel Xeon)."]}